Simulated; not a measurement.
{"series": "Ions by the loss of F from TaF3X, in the gas", "what_changes": "the ligand X", "about": "These values are gathered from the members' own records, and the series may have further members that aren't given here. A pair of members is compared in the methods that have both. The methods disagree on it if two put it in opposite orders, each by more than any stated margin, and it's otherwise too close to tell if one is within that margin. Signs are counted likewise. A percentage is null where the mean size is within the margin. Agreement between methods doesn't show that they're right.", "quantities": [{"quantity": "the threshold at 0 K of dissociative attachment, with the electron on what is lost, in eV", "methods_and_checks": ["A threshold is the least energy that an electron has to bring for the parts at rest, with no barrier or resonance calculated, and a negative one means that the step gives out energy. Single points in PySCF, in a triple-zeta basis with diffuse functions (quadruple zeta for CCSD(T)), on ωB97X-D3(BJ) structures, with a shared spin–orbit shift and, unless the value is vertical, zero-point energy. A member may never have been made. Each ion has the lowest form that any start reached. Other isomers weren't searched for, and may lie lower. Thresholds of attachment aren't checked against measurements."], "members": [{"member": "e⁻ + TaHF3 → TaHF2 + F⁻ (X = H)", "note": "The singlet of TaHF2 lies too close to its triplet to be sure of its spin.", "ωB97M-V": 2.69, "PBE0-D3(BJ)": 2.66, "r²SCAN-D4": 2.82, "B2GP-PLYP-D3(BJ)": 2.67, "CCSD(T)": 2.64}, {"member": "e⁻ + TaF3Cl → TaF2Cl + F⁻ (X = Cl)", "ωB97M-V": 2.38, "PBE0-D3(BJ)": 2.54, "r²SCAN-D4": 2.68, "B2GP-PLYP-D3(BJ)": 2.41, "CCSD(T)": 2.33}, {"member": "e⁻ + TaF3(NH2) → TaF2(NH2) + F⁻ (X = NH2, amido)", "ωB97M-V": 2.39, "PBE0-D3(BJ)": 2.57, "r²SCAN-D4": 2.74, "B2GP-PLYP-D3(BJ)": 2.4, "CCSD(T)": 2.33}, {"member": "e⁻ + TaF3(OH) → TaF2(OH) + F⁻ (X = OH, hydroxo)", "ωB97M-V": 2.33, "PBE0-D3(BJ)": 2.53, "r²SCAN-D4": 2.75, "B2GP-PLYP-D3(BJ)": 2.36, "CCSD(T)": 2.3}], "agreement": {"margin": 0.05, "all methods": {"on_each_member's_sign": {"agree": 4, "disagree": 0}, "on_each_pair's_order": {"agree": 3, "disagree": 0, "too_close_to_tell": 3}}, "PBE0-D3(BJ) against ωB97M-V": {"on_each_member's_sign": {"agree": 4, "disagree": 0}, "on_each_pair's_order": {"agree": 3, "disagree": 0, "too_close_to_tell": 3}, "mean_difference": 0.127, "mean_absolute_difference_as_percent_of_the_mean_size": 5.8, "mean_absolute_difference_in_changes_between_members_as_percent_of_their_mean_size": 65.1}, "r²SCAN-D4 against ωB97M-V": {"on_each_member's_sign": {"agree": 4, "disagree": 0}, "on_each_pair's_order": {"agree": 3, "disagree": 0, "too_close_to_tell": 3}, "mean_difference": 0.3, "mean_absolute_difference_as_percent_of_the_mean_size": 12.3, "mean_absolute_difference_in_changes_between_members_as_percent_of_their_mean_size": 84.4}, "B2GP-PLYP-D3(BJ) against ωB97M-V": {"on_each_member's_sign": {"agree": 4, "disagree": 0}, "on_each_pair's_order": {"agree": 3, "disagree": 0, "too_close_to_tell": 3}, "mean_difference": 0.0125, "mean_absolute_difference_as_percent_of_the_mean_size": 0.9, "mean_absolute_difference_in_changes_between_members_as_percent_of_their_mean_size": 15.6}, "CCSD(T) against ωB97M-V": {"on_each_member's_sign": {"agree": 4, "disagree": 0}, "on_each_pair's_order": {"agree": 3, "disagree": 0, "too_close_to_tell": 3}, "mean_difference": -0.0475, "mean_absolute_difference_as_percent_of_the_mean_size": 1.9, "mean_absolute_difference_in_changes_between_members_as_percent_of_their_mean_size": 8.3}}}, {"quantity": "the threshold at 0 K of dissociative ionisation, in eV", "methods_and_checks": ["A threshold is the least energy that an electron has to bring for the parts at rest, with no barrier or resonance calculated, and a negative one means that the step gives out energy. Single points in PySCF, in a triple-zeta basis with diffuse functions (quadruple zeta for CCSD(T)), on ωB97X-D3(BJ) structures, with a shared spin–orbit shift and, unless the value is vertical, zero-point energy. A member may never have been made. Each ion has the lowest form that any start reached. Other isomers weren't searched for, and may lie lower. The check that follows covers only the members that are marked as within it. On 16 measured thresholds of dissociative ionisation (of halomethanes, three hydrides and three carbonyls), ωB97M-V is off by a mean of 0.25 eV (2.1%), which passes the limit of 3% that was set beforehand, as do its trends."], "members": [{"member": "e⁻ + TaHF3 → TaHF2⁺ + F + 2 e⁻ (X = H)", "ωB97M-V": 14.14, "PBE0-D3(BJ)": 14.05, "r²SCAN-D4": 14.21, "B2GP-PLYP-D3(BJ)": 14.12, "CCSD(T)": 14.14}, {"member": "e⁻ + TaF3(NH2) → TaF2(NH2)⁺ + F + 2 e⁻ (X = NH2, amido)", "ωB97M-V": 12.93, "PBE0-D3(BJ)": 12.8, "r²SCAN-D4": 12.92, "B2GP-PLYP-D3(BJ)": 12.86, "CCSD(T)": 12.87}, {"member": "e⁻ + TaF3(OH) → TaF2(OH)⁺ + F + 2 e⁻ (X = OH, hydroxo)", "ωB97M-V": 13.24, "PBE0-D3(BJ)": 13.14, "r²SCAN-D4": 13.31, "B2GP-PLYP-D3(BJ)": 13.19, "CCSD(T)": 13.21}], "agreement": {"margin": 0.05, "all methods": {"on_each_member's_sign": {"agree": 3, "disagree": 0}, "on_each_pair's_order": {"agree": 3, "disagree": 0}}, "PBE0-D3(BJ) against ωB97M-V": {"on_each_member's_sign": {"agree": 3, "disagree": 0}, "on_each_pair's_order": {"agree": 3, "disagree": 0}, "mean_difference": -0.107, "mean_absolute_difference_as_percent_of_the_mean_size": 0.8, "mean_absolute_difference_in_changes_between_members_as_percent_of_their_mean_size": 3.3}, "r²SCAN-D4 against ωB97M-V": {"on_each_member's_sign": {"agree": 3, "disagree": 0}, "on_each_pair's_order": {"agree": 3, "disagree": 0}, "mean_difference": 0.0433, "mean_absolute_difference_as_percent_of_the_mean_size": 0.4, "mean_absolute_difference_in_changes_between_members_as_percent_of_their_mean_size": 6.6}, "B2GP-PLYP-D3(BJ) against ωB97M-V": {"on_each_member's_sign": {"agree": 3, "disagree": 0}, "on_each_pair's_order": {"agree": 3, "disagree": 0}, "mean_difference": -0.0467, "mean_absolute_difference_as_percent_of_the_mean_size": 0.3, "mean_absolute_difference_in_changes_between_members_as_percent_of_their_mean_size": 4.1}, "CCSD(T) against ωB97M-V": {"on_each_member's_sign": {"agree": 3, "disagree": 0}, "on_each_pair's_order": {"agree": 3, "disagree": 0}, "mean_difference": -0.03, "mean_absolute_difference_as_percent_of_the_mean_size": 0.2, "mean_absolute_difference_in_changes_between_members_as_percent_of_their_mean_size": 5.0}}}, {"quantity": "the threshold at 0 K of dissociative attachment, with the electron on what remains, in eV", "methods_and_checks": ["A threshold is the least energy that an electron has to bring for the parts at rest, with no barrier or resonance calculated, and a negative one means that the step gives out energy. Single points in PySCF, in a triple-zeta basis with diffuse functions (quadruple zeta for CCSD(T)), on ωB97X-D3(BJ) structures, with a shared spin–orbit shift and, unless the value is vertical, zero-point energy. A member may never have been made. Each ion has the lowest form that any start reached. Other isomers weren't searched for, and may lie lower. Thresholds of attachment aren't checked against measurements."], "members": [{"member": "e⁻ + TaHF3 → TaHF2⁻ + F (X = H)", "ωB97M-V": 5.18, "PBE0-D3(BJ)": 5.14, "r²SCAN-D4": 5.36, "B2GP-PLYP-D3(BJ)": 5.17, "CCSD(T)": 5.02}, {"member": "e⁻ + TaF3(NH2) → TaF2(NH2)⁻ + F (X = NH2, amido)", "ωB97M-V": 5.21, "PBE0-D3(BJ)": 5.18, "r²SCAN-D4": 5.42, "B2GP-PLYP-D3(BJ)": 5.16, "CCSD(T)": 5.02}, {"member": "e⁻ + TaF3(OH) → TaF2(OH)⁻ + F (X = OH, hydroxo)", "ωB97M-V": 5.24, "PBE0-D3(BJ)": 5.22, "r²SCAN-D4": 5.47, "B2GP-PLYP-D3(BJ)": 5.23, "CCSD(T)": 5.1}], "agreement": {"margin": 0.05, "all methods": {"on_each_member's_sign": {"agree": 3, "disagree": 0}, "on_each_pair's_order": {"agree": 1, "disagree": 0, "too_close_to_tell": 2}}, "PBE0-D3(BJ) against ωB97M-V": {"on_each_member's_sign": {"agree": 3, "disagree": 0}, "on_each_pair's_order": {"agree": 1, "disagree": 0, "too_close_to_tell": 2}, "mean_difference": -0.03, "mean_absolute_difference_as_percent_of_the_mean_size": 0.6, "mean_absolute_difference_in_changes_between_members_as_percent_of_their_mean_size": null}, "r²SCAN-D4 against ωB97M-V": {"on_each_member's_sign": {"agree": 3, "disagree": 0}, "on_each_pair's_order": {"agree": 1, "disagree": 0, "too_close_to_tell": 2}, "mean_difference": 0.207, "mean_absolute_difference_as_percent_of_the_mean_size": 4.0, "mean_absolute_difference_in_changes_between_members_as_percent_of_their_mean_size": null}, "B2GP-PLYP-D3(BJ) against ωB97M-V": {"on_each_member's_sign": {"agree": 3, "disagree": 0}, "on_each_pair's_order": {"agree": 1, "disagree": 0, "too_close_to_tell": 2}, "mean_difference": -0.0233, "mean_absolute_difference_as_percent_of_the_mean_size": 0.4, "mean_absolute_difference_in_changes_between_members_as_percent_of_their_mean_size": null}, "CCSD(T) against ωB97M-V": {"on_each_member's_sign": {"agree": 3, "disagree": 0}, "on_each_pair's_order": {"agree": 1, "disagree": 0, "too_close_to_tell": 2}, "mean_difference": -0.163, "mean_absolute_difference_as_percent_of_the_mean_size": 3.1, "mean_absolute_difference_in_changes_between_members_as_percent_of_their_mean_size": null}}}]}